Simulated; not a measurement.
{"formula": "PdPtSn", "space_group": "P6_3/mmc", "property": "Bader charges", "method": {"name": "r²SCAN, with Bader's analysis of the density", "program": "our DFT code", "known_error": "In our tests on over 100 crystals, our DFT code's and VASP's mean charges of an element differed by 0.01 e in the median, and by about 0.3 e at most, in perchlorates, where our DFT code's match a calculation with all the electrons."}, "notes": ["A Bader charge is not an oxidation state: in a salt it's usually smaller, and in an alloy it also counts how the atoms share the space.", "Our own script averages the atoms' charges, and gives any maximum of the density on a bond between two like atoms of a non-metal or metalloid to those atoms.", "Electrons between the atoms, as in an electride, count as an atom's unless the density has a maximum there.", "The values leave out spin–orbit coupling."], "structure": {"cell": {"a": 4.544, "c": 5.719}, "sites": [["Pd", "2a", 0, 0, 0], ["Pt", "2c", "1/3", "2/3", 0.25], ["Sn", "2d", "1/3", "2/3", 0.75]], "relaxed_in": "r²SCAN", "starting_structure": "a calculated one from the Open Quantum Materials Database"}, "values": {"mean_charges_e": {"Pd": -0.14, "Pt": -0.86, "Sn": 1.01}, "mean_basin_volumes_Å3": {"Pd": 16.3, "Pt": 19.8, "Sn": 15.1}}, "ground_state": {"method": "r²SCAN", "program": "our DFT code", "energy_above_hull_meV_per_atom": 43, "magnetic_order": "none"}, "notes_on_the_results": {"notes": ["The remaining notes are on the crystal's structure and ground state.", "The crystal's relaxation began in space group Pnma with 12 atoms in the primitive cell, and ended within 0.03 Å of the higher symmetry of space group P6_3/mmc."]}, "run_times": {"this_property": ["Our DFT code, r²SCAN single point with Bader charges (6 atoms, 1,089 k-points): 21 s on 4 vCPUs (Intel Xeon)."]}}